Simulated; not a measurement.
{"formula": "C2H9GaN2", "space_group": "Cc", "property": "electric field gradients and quadrupole couplings", "method": {"name": "r²SCAN+rVV10", "program": "dft", "known_error": "In our tests on 74 crystals, 83 quadrupole couplings of various elements lay typically 10% from the measured ones, and within 25% four times in five, though small ones can be far off."}, "notes": ["The gradients are for atoms at rest. Vzz is the tensor's principal value of largest size. A coupling is the size of eQVzz/h, for the isotope's tabulated quadrupole moment Q (Stone, IAEA, INDC(NDS)-0833, 2021). A site's number counts its element's sites in the structure's order.", "Our tests had no ²H, and no ¹⁴N in a molecule. Where water or a CH₃, NH₃ or NH₄ group turns, a measured coupling is an average, and can be far smaller.", "The remaining notes are on the crystal's structure and ground state.", "In a crystal of molecules, the gap in r²SCAN+rVV10 was typically 35 to 45% narrower than by G₀W₀ in our tests."], "caution": "Some of these results are doubtful; see the notes after them.", "structure": {"cell": {"a": 6.629, "b": 19.322, "c": 7.83, "beta": 94.22}, "sites": [["N", "4a", 0, 0.0183, 0], ["N", "4a", 0.0467, 0.0398, 0.3926], ["N", "4a", 0.1616, 0.174, 0.4826], ["N", "4a", 0.1937, 0.2295, 0.3644], ["H", "4a", 0.032, 0.0238, 0.2661], ["H", "4a", 0.077, 0.3277, 0.3046], ["H", "4a", 0.0747, 0.3059, 0.5261], ["H", "4a", 0.103, 0.119, 0.0499], ["H", "4a", 0.1126, 0.093, 0.8315], ["H", "4a", 0.1832, 0.193, 0.6054], ["H", "4a", 0.1906, 0.4959, 0.9957], ["H", "4a", 0.2911, 0.06, 0.9928], ["H", "4a", 0.2564, 0.4168, 0.5393], ["H", "4a", 0.2567, 0.4489, 0.3254], ["H", "4a", 0.2747, 0.3766, 0.0914], ["H", "4a", 0.3074, 0.3437, 0.7547], ["H", "4a", 0.393, 0.0592, 0.6348], ["H", "4a", 0.4213, 0.2974, 0.3054], ["H", "4a", 0.398, 0.2329, 0.8723], ["H", "4a", 0.4429, 0.0889, 0.2969], ["H", "4a", 0.4388, 0.2709, 0.5242], ["H", "4a", 0.5048, 0.2123, 0.3606], ["Ga", "4a", 0.315, 0.085, 0.4542], ["Ga", "4a", 0.3939, 0.3731, 0.9288], ["C", "4a", 0.0534, 0.2857, 0.3942], ["C", "4a", 0.1339, 0.0758, 0.9658], ["C", "4a", 0.2889, 0.4618, 0.4616], ["C", "4a", 0.4017, 0.2538, 0.3911]], "relaxed_in": "r²SCAN+rVV10", "starting_structure": "a measured one from the Crystallography Open Database"}, "values": {"sites": {"N1": {"Vzz_1e21_V_per_m2": -12.8, "asymmetry": 0.47, "isotope": "14N", "quadrupole_coupling_size_MHz": 6.33, "highest_NQR_line_MHz": 5.48}, "N2": {"Vzz_1e21_V_per_m2": 8.57, "asymmetry": 0.61, "isotope": "14N", "quadrupole_coupling_size_MHz": 4.24, "highest_NQR_line_MHz": 3.82}, "N3": {"Vzz_1e21_V_per_m2": 8.45, "asymmetry": 0.87, "isotope": "14N", "quadrupole_coupling_size_MHz": 4.18, "highest_NQR_line_MHz": 4.05}, "N4": {"Vzz_1e21_V_per_m2": -13.2, "asymmetry": 0.46, "isotope": "14N", "quadrupole_coupling_size_MHz": 6.54, "highest_NQR_line_MHz": 5.66}, "H1": {"Vzz_1e21_V_per_m2": 2.79, "asymmetry": 0.18, "isotope": "2H", "quadrupole_coupling_size_MHz": 0.193, "highest_NQR_line_MHz": 0.153}, "H2": {"Vzz_1e21_V_per_m2": 2.73, "asymmetry": 0.06, "isotope": "2H", "quadrupole_coupling_size_MHz": 0.188, "highest_NQR_line_MHz": 0.144}, "H3": {"Vzz_1e21_V_per_m2": 2.56, "asymmetry": 0.06, "isotope": "2H", "quadrupole_coupling_size_MHz": 0.177, "highest_NQR_line_MHz": 0.136}, "H4": {"Vzz_1e21_V_per_m2": 2.71, "asymmetry": 0.06, "isotope": "2H", "quadrupole_coupling_size_MHz": 0.188, "highest_NQR_line_MHz": 0.144}, "H5": {"Vzz_1e21_V_per_m2": 2.63, "asymmetry": 0.07, "isotope": "2H", "quadrupole_coupling_size_MHz": 0.182, "highest_NQR_line_MHz": 0.14}, "H6": {"Vzz_1e21_V_per_m2": 3.35, "asymmetry": 0.15, "isotope": "2H", "quadrupole_coupling_size_MHz": 0.231, "highest_NQR_line_MHz": 0.182}, "H7": {"Vzz_1e21_V_per_m2": 2.74, "asymmetry": 0.07, "isotope": "2H", "quadrupole_coupling_size_MHz": 0.19, "highest_NQR_line_MHz": 0.145}, "H8": {"Vzz_1e21_V_per_m2": 2.75, "asymmetry": 0.07, "isotope": "2H", "quadrupole_coupling_size_MHz": 0.19, "highest_NQR_line_MHz": 0.146}, "H9": {"Vzz_1e21_V_per_m2": 2.73, "asymmetry": 0.07, "isotope": "2H", "quadrupole_coupling_size_MHz": 0.189, "highest_NQR_line_MHz": 0.145}, "H10": {"Vzz_1e21_V_per_m2": 2.59, "asymmetry": 0.07, "isotope": "2H", "quadrupole_coupling_size_MHz": 0.179, "highest_NQR_line_MHz": 0.137}, "H11": {"Vzz_1e21_V_per_m2": 1.12, "asymmetry": 0.03, "isotope": "2H", "quadrupole_coupling_size_MHz": 0.078, "highest_NQR_line_MHz": 0.059}, "H12": {"Vzz_1e21_V_per_m2": 1.13, "asymmetry": 0.04, "isotope": "2H", "quadrupole_coupling_size_MHz": 0.078, "highest_NQR_line_MHz": 0.059}, "H13": {"Vzz_1e21_V_per_m2": 1.1, "asymmetry": 0.02, "isotope": "2H", "quadrupole_coupling_size_MHz": 0.076, "highest_NQR_line_MHz": 0.057}, "H14": {"Vzz_1e21_V_per_m2": 2.76, "asymmetry": 0.06, "isotope": "2H", "quadrupole_coupling_size_MHz": 0.191, "highest_NQR_line_MHz": 0.146}, "H15": {"Vzz_1e21_V_per_m2": 2.75, "asymmetry": 0.06, "isotope": "2H", "quadrupole_coupling_size_MHz": 0.19, "highest_NQR_line_MHz": 0.146}, "H16": {"Vzz_1e21_V_per_m2": 1.12, "asymmetry": 0.01, "isotope": "2H", "quadrupole_coupling_size_MHz": 0.077, "highest_NQR_line_MHz": 0.058}, "H17": {"Vzz_1e21_V_per_m2": 2.54, "asymmetry": 0.07, "isotope": "2H", "quadrupole_coupling_size_MHz": 0.176, "highest_NQR_line_MHz": 0.135}, "H18": {"Vzz_1e21_V_per_m2": 2.73, "asymmetry": 0.06, "isotope": "2H", "quadrupole_coupling_size_MHz": 0.188, "highest_NQR_line_MHz": 0.144}, "Ga1": {"Vzz_1e21_V_per_m2": -16.0, "asymmetry": 0.7, "Vzz_axis": "at 26° to the line to its nearest atom, an H", "isotope": "69Ga", "quadrupole_coupling_size_MHz": 66.1, "highest_NQR_line_MHz": 35.6}, "Ga2": {"Vzz_1e21_V_per_m2": -14.8, "asymmetry": 0.75, "Vzz_axis": "at 28° to the line to its nearest atom, an H", "isotope": "69Ga", "quadrupole_coupling_size_MHz": 61.2, "highest_NQR_line_MHz": 33.3}, "C1": {"Vzz_1e21_V_per_m2": 2.32, "asymmetry": 0.16}, "C2": {"Vzz_1e21_V_per_m2": 2.37, "asymmetry": 0.16}, "C3": {"Vzz_1e21_V_per_m2": 2.53, "asymmetry": 0.11}, "C4": {"Vzz_1e21_V_per_m2": 2.38, "asymmetry": 0.14}}}, "ground_state": {"method": "r²SCAN+rVV10", "program": "dft", "energy_above_hull_meV_per_atom": 270, "magnetic_order": "none"}, "notes_on_the_results": {"notes": ["By Löwdin's projections, Ga1's p orbital along the axis of Vzz holds 0.78 electrons, and the two across it 0.43 each on average; Ga2's p orbital along the axis of Vzz holds 0.77 electrons, and the two across it 0.43 each on average. These counts move charge from anions to cations, so they compare only between sites with like neighbours, and to about 0.03 electron. In our tests such counts followed large changes of a gradient, but not always those of about 10%.", "Where the asymmetry is near 1, Vzz's sign and axis say little.", "The remaining notes are on the crystal's structure and ground state.", "Its volume ends 8% smaller than in the measured structure from which it began. The calculation leaves out thermal and zero-point expansion."]}, "run_times": {"this_property": ["r²SCAN+rVV10 single point with electric field gradients (56 atoms, 80 k-points): 28 s on 16 vCPUs (AMD EPYC).", "r²SCAN+rVV10 single point (56 atoms, 80 k-points): 43 s on 16 vCPUs (AMD EPYC).", "Together these used 19 vCPU-minutes."]}}